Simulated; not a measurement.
{"title": "The residual resistivity of TiSi2 (C54) with Ir on sites of Ti, 2.9 for each 100 of all its sites, which is 9% of its Ti sites", "composition, at.%": {"Ti": 30.5, "Si": 66.7, "Ir": 2.9}, "the perfect crystal": "TiSi2 (C54), Fddd (70)", "series": ["The residual resistivity of TiSi2 (C54) with Ir on sites of Ti", "The residual resistivity of TiSi2 (C54) with defects, about 3 for each 100 of all the crystal's sites", "The residual resistivity of silicides with Ir on sites of the other element, about 3 for each 100 of all the crystal's sites"], "method": "The Kubo–Greenwood formula, summed by our own script on the levels and velocities of plane-wave PAW DFT in VASP 6.6.1, in r²SCAN, PBEsol and LDA, all on structures that PBEsol relaxed at 400 eV on 2×2×2 k-points. Each method has one self-consistent run on each cell, on 8 other inequivalent k-points, at 400 eV, with a Gaussian smearing of 0.1 eV and the PBE PAW datasets Si, Ti_pv and Ir. The runs have no spin, and no moments were tried. A periodic cell conducts perfectly by itself, so each one's conductivity, as a mean over directions, was summed with an added scattering rate η of 0.1 to 0.5 eV (a Lorentzian's half width), and fitted to 1/(ρ + aη) + cη. The result is the cells' mean ρ, and the extrapolation is our own. The atoms are at rest, so it leaves out phonons, as well as grain boundaries, surfaces, spin–orbit coupling and localisation beyond the cell.", "structures found by": "Three supercells of different shapes each had 70 Ti and 140 Si sites. In each, 6 random Ti atoms were replaced by Ir. Each cell was shaken and relaxed on the learned potential PET-MAD, and PBEsol then relaxed its atoms and its cell. The disorder is frozen in, and wasn't annealed. We didn't calculate whether the crystal would hold so much, or would hold it in this form, so a real film may instead have other defects, clusters or a second phase.", "our tests": "We compared about 680 of our results with about 3 defects for each 100 sites, in PBEsol, with the dilute limit by another method and program, which they needn't match exactly. In hosts with ample carriers, about 530 defects with no spin gave a median of 0.99 times that limit, with four fifths between 0.78 and 1.22 times, and all between 0.3 and 2.5. Another 70 weak scatterers, whose limit is under 5 µΩ·cm, gave 0.8 to 2.3 times, and 34 that were run with spin 0.2 to 1.9. In semimetals and other hosts with few carriers, 46 gave 0.1 to 3.3 times. That leaves out the cases that we call unresolved and ten whose guests lay in another place, and no larger amount was compared. The functionals share these errors, so their spread is no bound on them.", "lab check": "This method narrowly passed its lab check on crystals. r²SCAN (or PBEsol, for three with moments) was off by a factor of 1.32 on average, where our limit for passing is 1.35, against the measured residual resistivities of 21 crystals with 2 to 26% of vacancies or solutes. It gave 0.6 to 1.3 times the measured value, but 3.5 times for one nitride whose perfect crystal is unstable. It put in the right order all ten pairs that differ only in amount, and whose measured values differ by over 20%. None had interstitials or exchanged atoms, and none was of NiAl, TiN, Ru, Mo, Rh or Ir.", "results": {"r²SCAN": {"the residual resistivity, in µΩ·cm": 111, "the same from each cell alone, µΩ·cm": [119, 110, 102], "the same from η of 0.2 to 0.6 eV, µΩ·cm": 118, "the same for the perfect crystal, which should give zero, µΩ·cm": 1.1, "states at the Fermi level, per eV and atom": 0.31, "the perfect crystal's states there": 0.36}, "PBEsol": {"the residual resistivity, in µΩ·cm": 111, "the same from each cell alone, µΩ·cm": [119, 111, 103], "the same from η of 0.2 to 0.6 eV, µΩ·cm": 118, "the same for the perfect crystal, which should give zero, µΩ·cm": 1.4, "states at the Fermi level, per eV and atom": 0.33, "the perfect crystal's states there": 0.39}, "LDA": {"the residual resistivity, in µΩ·cm": 111, "the same from each cell alone, µΩ·cm": [120, 112, 103], "the same from η of 0.2 to 0.6 eV, µΩ·cm": 118, "the same for the perfect crystal, which should give zero, µΩ·cm": 1.4, "states at the Fermi level, per eV and atom": 0.34, "the perfect crystal's states there": 0.4}}, "the methods' range, as % of their mean": 0, "the resistivity over the number of defects for each 100 of all the sites, µΩ·cm": {"r²SCAN": 39, "PBEsol": 39, "LDA": 39}, "each element's rough share of the states at the Fermi level within the atoms' spheres, in r²SCAN, %": {"Ti": 75, "Si": 18, "Ir": 8}, "the relaxed cells, in PBEsol": {"density, g/cm³": 4.71, "the perfect crystal's density, g/cm³": 4.18, "swelling over the perfect crystal with as many sites, % by volume (unsure by 0.5 points or more)": -0.7, "the largest principal strain of any cell against the perfect crystal, at equal volumes, % (unsure by up to 2 points)": 0.5, "rms move of the atoms from their sites, Å": 0.04, "shortest and typical distance from an atom of the first element to the nearest of the second, Å": {"Ir–Ir": [3.35, 4.38], "Ir–Ti": [3.09, 3.14], "Ir–Si": [2.47, 2.51], "Ti–Ti": [3.12, 3.15], "Ti–Si": [2.48, 2.52], "Si–Si": [2.45, 2.5]}}, "the first cell": {"vectors, Å": [[-4.725, -12.246, 4.258], [4.726, 4.081, 12.772], [-11.821, 8.167, 4.257]], "atoms, Å": [["Si", -15.36, -3.33, 10.61], ["Si", -3.54, -8.89, 6.39], ["Si", -14.18, -2.78, 12.76], ["Si", -2.38, -5.37, 8.55], ["Si", -3.51, -3.41, 6.41], ["Si", -3.52, -0.69, 6.36], ["Si", -2.37, -2.76, 8.52], ["Si", -2.37, 2.74, 8.51], ["Si", -1.18, 0.72, 6.38], ["Si", -1.19, 3.35, 6.39], ["Si", 0.0, 1.34, 8.5], ["Si", -4.73, -5.43, 12.79], ["Si", -3.59, -7.52, 10.61], ["Si", -3.61, -4.73, 10.68], ["Si", -2.36, -6.88, 12.74], ["Si", -2.37, -1.33, 12.76], ["Si", -1.19, -3.29, 10.64], ["Si", -1.19, -0.69, 10.63], ["Si", 0.0, -2.77, 12.77], ["Si", 0.0, 2.8, 12.77], ["Si", 1.17, 0.72, 10.64], ["Si", 1.18, 3.36, 10.64], ["Si", 2.36, 1.27, 12.79], ["Si", -2.37, -5.39, 17.03], ["Si", -1.16, -7.45, 14.88], ["Si", -1.18, -4.78, 14.9], ["Si", -4.77, -10.85, 4.22], ["Si", -4.73, -5.38, 4.26], ["Si", 1.18, -3.37, 14.89], ["Si", 1.18, -0.78, 14.9], ["Si", -2.36, -6.82, 4.26], ["Si", -2.37, -1.3, 4.23], ["Si", -1.15, -3.42, 2.16], ["Si", -1.14, -0.65, 2.11], ["Si", -11.83, 5.44, 8.53], ["Si", -4.71, -9.51, 8.51], ["Si", -5.91, 0.82, 6.39], ["Si", -5.91, 3.39, 6.39], ["Si", -4.74, 1.31, 8.53], ["Si", -9.46, -5.43, 12.78], ["Si", -3.54, 4.77, 6.39], ["Si", -8.27, -4.8, 10.64], ["Si", -2.36, 5.41, 8.51], ["Si", -7.04, -1.38, 12.74], ["Si", -5.92, -3.36, 10.64], ["Si", -5.93, -0.71, 10.63], ["Si", -4.72, -2.76, 12.78], ["Si", -4.72, 2.76, 12.77], ["Si", -3.55, 0.7, 10.64], ["Si", -3.54, 3.38, 10.64], ["Si", -2.37, 1.35, 12.76], ["Si", -2.36, 6.82, 12.77], ["Si", -1.17, 4.8, 10.63], ["Si", -5.9, -4.79, 14.91], ["Si", 0.01, 5.4, 12.76], ["Si", -4.73, -1.32, 17.01], ["Si", -3.55, -3.37, 14.9], ["Si", -3.55, -0.72, 14.89], ["Si", -2.36, -2.75, 17.02], ["Si", -7.09, -1.31, 4.27], ["Si", -1.24, 0.68, 14.87], ["Si", -1.22, 3.4, 14.92], ["Si", -4.74, -2.81, 4.26], ["Si", -4.72, 2.76, 4.26], ["Si", -3.55, 0.77, 2.12], ["Si", -8.27, -8.86, 6.39], ["Si", -2.36, 1.31, 4.25], ["Si", -7.1, -5.4, 8.53], ["Si", -5.9, -7.47, 6.37], ["Si", -5.9, -4.88, 6.38], ["Si", -4.71, -6.84, 8.51], ["Si", -4.73, -1.27, 8.5], ["Si", -8.28, 4.81, 6.4], ["Si", -8.27, 7.41, 6.4], ["Si", -7.09, 5.42, 8.53], ["Si", -11.84, -1.35, 12.79], ["Si", -10.62, -3.34, 10.67], ["Si", -10.62, -0.77, 10.64], ["Si", -9.44, -2.86, 12.79], ["Si", -9.47, 2.81, 12.77], ["Si", -8.29, 0.76, 10.68], ["Si", -8.28, 3.36, 10.64], ["Si", -7.05, 1.38, 12.8], ["Si", -7.09, 6.83, 12.77], ["Si", -5.91, 4.78, 10.65], ["Si", -5.91, 7.45, 10.65], ["Si", -4.73, 5.42, 12.77], ["Si", -9.45, -1.31, 17.04], ["Si", -8.27, -3.37, 14.91], ["Si", -8.27, -0.78, 14.87], ["Si", -7.09, -2.76, 17.03], ["Si", -7.09, 2.81, 17.02], ["Si", -5.92, 0.71, 14.91], ["Si", -5.9, 3.37, 14.9], ["Si", -4.72, 1.3, 17.04], ["Si", -9.46, 2.74, 4.25], ["Si", -3.55, 4.8, 14.89], ["Si", -3.55, 7.45, 14.89], ["Si", -7.1, 1.33, 4.25], ["Si", -11.78, -5.41, 8.51], ["Si", -10.64, -7.47, 6.39], ["Si", -10.64, -4.86, 6.38], ["Si", -9.45, -6.83, 8.52], ["Si", -9.44, -1.27, 8.48], ["Si", -8.26, -3.47, 6.39], ["Si", -8.24, -0.61, 6.37], ["Si", -7.12, -2.78, 8.51], ["Si", -7.1, 2.76, 8.52], ["Si", -13.0, 0.71, 10.63], ["Si", -1.18, -4.8, 6.39], ["Si", -11.86, 1.32, 12.72], ["Si", 0.0, -1.33, 8.5], ["Si", -10.65, 4.79, 10.65], ["Si", -10.66, 7.46, 10.64], ["Si", -9.47, 5.43, 12.77], ["Si", 2.38, 2.77, 8.53], ["Si", -8.27, 8.85, 10.65], ["Si", -12.98, -0.77, 14.91], ["Si", -7.09, 9.49, 12.79], ["Si", 0.01, -5.36, 12.77], ["Si", -10.59, 0.72, 14.95], ["Si", -10.59, 3.39, 14.89], ["Si", -9.45, 1.33, 17.03], ["Si", -9.46, 6.86, 17.02], ["Si", -8.28, 4.82, 14.91], ["Si", -8.28, 7.46, 14.9], ["Si", -7.1, 5.4, 17.03], ["Si", -7.17, 10.85, 17.06], ["Si", -5.91, 8.89, 14.9], ["Si", -10.64, -0.77, 19.21], ["Si", -9.46, 5.33, 4.27], ["Si", -14.16, -1.27, 8.52], ["Si", -8.31, 0.71, 19.12], ["Si", -13.04, -0.69, 6.39], ["Si", -11.73, -2.73, 8.56], ["Si", -11.82, 2.75, 8.52], ["Si", -10.65, 0.82, 6.38], ["Si", -10.64, 3.38, 6.39], ["Si", -9.46, 1.3, 8.52], ["Si", -9.46, 6.84, 8.52], ["Ti", -2.33, -8.18, 8.51], ["Ti", -1.18, 2.03, 10.65], ["Ti", -2.4, -0.01, 8.5], ["Ti", -3.52, -6.12, 14.89], ["Ti", 0.03, 4.09, 8.49], ["Ti", -1.18, -2.04, 14.89], ["Ti", -2.35, -4.07, 12.77], ["Ti", 0.0, -0.01, 12.76], ["Ti", -5.88, -10.22, 6.37], ["Ti", 2.38, 4.1, 12.76], ["Ti", -3.54, -6.12, 6.39], ["Ti", -4.71, -8.16, 4.26], ["Ti", -1.21, -2.05, 6.38], ["Ti", -2.4, -4.08, 4.27], ["Ti", 1.2, 2.04, 6.38], ["Ti", -0.01, -0.02, 4.23], ["Ti", -3.54, 6.11, 10.64], ["Ti", -4.73, 4.08, 8.52], ["Ti", -5.93, -2.02, 14.89], ["Ti", -7.09, -4.09, 12.77], ["Ti", -3.54, 2.04, 14.91], ["Ti", -4.75, 0.0, 12.77], ["Ti", -1.17, 6.11, 14.91], ["Ti", -2.34, 4.07, 12.78], ["Ti", -8.27, -6.13, 6.38], ["Ti", -4.72, -4.07, 17.03], ["Ti", -7.09, -4.06, 4.25], ["Ti", -3.55, 2.03, 6.38], ["Ti", -4.73, 0.02, 4.26], ["Ti", -5.89, -6.12, 10.64], ["Ti", -7.08, -8.16, 8.51], ["Ti", -3.57, -2.04, 10.64], ["Ti", -4.72, -4.12, 8.53], ["Ti", -10.63, -2.04, 14.91], ["Ti", -11.81, -4.07, 12.78], ["Ti", -8.28, 2.05, 14.91], ["Ti", -5.91, 6.12, 14.9], ["Ti", -7.11, 4.08, 12.78], ["Ti", -8.27, -2.04, 19.17], ["Ti", -4.73, 8.18, 12.78], ["Ti", -7.1, -0.01, 17.01], ["Ti", -8.28, 2.05, 6.39], ["Ti", -4.71, 4.07, 17.04], ["Ti", -5.93, 6.14, 6.38], ["Ti", -7.1, 4.09, 4.26], ["Ti", -8.3, -2.05, 10.63], ["Ti", -9.45, -4.07, 8.51], ["Ti", -5.94, 2.02, 10.66], ["Ti", -7.13, 0.0, 8.52], ["Ti", 1.17, -2.03, 10.64], ["Ti", -0.01, -4.08, 8.52], ["Ti", -8.26, 10.24, 14.92], ["Ti", -9.46, 8.16, 12.77], ["Ti", -10.62, 2.05, 19.16], ["Ti", -11.79, -0.01, 17.05], ["Ti", -13.01, 2.04, 6.39], ["Ti", -9.45, 4.05, 17.03], ["Ti", -10.65, 6.12, 6.39], ["Ti", -7.11, 8.18, 17.05], ["Ti", -12.97, -2.01, 10.65], ["Ti", -10.64, 2.05, 10.64], ["Ti", -11.8, 0.01, 8.51], ["Ti", -8.28, 6.12, 10.65], ["Ti", -9.47, 4.08, 8.52], ["Ir", -1.08, -6.17, 10.62], ["Ir", -3.57, -2.06, 2.12], ["Ir", -5.94, -2.07, 6.42], ["Ir", -9.55, 0.05, 12.81], ["Ir", -10.73, -2.1, 6.37], ["Ir", -14.06, -4.02, 8.5]]}, "run_times": ["relaxations with the learned potential PET-MAD, and not DFT, 4 runs (210 atoms): 22 to 32 s each on 4 vCPUs (AMD EPYC, Intel Xeon).", "PBEsol relaxation, in VASP, 4 runs (210 atoms): 601 to 2,798 s each on 32 vCPUs (AMD EPYC, Intel Xeon).", "r²SCAN single point with optical matrix elements, in VASP, 6 runs (210 atoms): 2,424 to 3,194 s each on 32 vCPUs (AMD EPYC, Intel Xeon).", "PBEsol single point with optical matrix elements, in VASP, 6 runs (210 atoms): 1,251 to 3,143 s each on 32 vCPUs (AMD EPYC).", "LDA single point with optical matrix elements, in VASP, 6 runs (210 atoms): 875 to 2,647 s each on 32 vCPUs (AMD EPYC, Intel Xeon)."]}